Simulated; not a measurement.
{"material": "amorphous Si₆₇Ca₁₉Al₁₄ oxynitride with 54% N", "family": "silicate glasses and oxynitrides", "design": {"base": "Si", "second": "Al", "second_percent": 14, "third": "Ca", "third_percent": 19, "fourth": null, "fourth_percent": 0, "nitrogen": 54}, "nominal_atomic_percent": {"Al": 5.91, "Ca": 8.02, "N": 31.22, "O": 26.59, "Si": 28.27}, "method": "One cell of this glass, which learned potentials quenched from the melt and DFT then relaxed. One cell's values scatter about the glass's. Springs kept the hot anions from pairing. So fast a quench leaves more disorder than a real glass has, and the composition may really crystallise or unmix. VASP then calculated the cells in r²SCAN+rVV10 at one k-point, without spin. A cell counts as relaxed if no force is over 0.15 eV/Å. A learned potential proposes how the ions follow a strain or a field, and directions in which it slides are pinned. That can leave one cell's modulus a fifth too high. The moduli are Voigt's averages, an upper bound. Neighbours are counted within 1.32 times the cation's usual distance to its three nearest anions, and their means are over the cations. The mean bond length averages each kind of bond's median. The formation energy is from the elements' crystals and molecules, whose runs had their own cutoff and k-meshes, with no correction. The electrons' responses are plain r²SCAN's. The spectrum is of independent electrons on a finer mesh, with the empty bands raised by HSE06's shift. Tauc's line is fitted where α is 30,000 to 200,000 per cm, and no gap is given where it ends well below the cells' lowest transitions. The index is at 633 nm, from ε∞ in a finite field, with that spectrum's dispersion.", "check_against_measurements": {"summary": "Against measurements on dense films and bulk glasses of oxides and oxynitrides, this method's mean error, and its root-mean-square error in a change, were: density 1% low and 5% (45 cases); Young's modulus 18% low and 21% (29 cases); index 1% high and 3% (34 cases); dielectric constant κ 3% low and 37% (76 cases); Tauc gap 13% low and 23% (31 cases, and 1 with no value). Over amorphous materials of all sorts, they were 1% high and 2% for 50 bond lengths, and 1% high and 13% for 53 coordination numbers. No formation energy or thermal conductivity was compared.", "properties": {"density": {"bar": "met", "least_change_taken_as_resolved": "12%"}, "Young's modulus": {"bar": "missed, with an error in a change of 21% (23% among films), against a bar of 11% and 64% for predicting no change", "least_change_taken_as_resolved": "26%"}, "refractive index": {"bar": "missed, with an error in a change of 4.1% among films, against a bar of 3.5% and 19% for predicting no change", "least_change_taken_as_resolved": "7%"}, "dielectric constant κ": {"bar": "missed, with an error in a change of 37% (45% among films), against a bar of 15% and 90% for predicting no change", "least_change_taken_as_resolved": "45%"}, "Tauc gap": {"bar": "missed, with an error in a change of 23%, against a bar of 9% and 39% for predicting no change", "least_change_taken_as_resolved": "26%"}, "mean bond length": {"bar": "missed, with an error in a change of 2.7% among films, against a bar of 2% and 22% for predicting no change", "least_change_taken_as_resolved": "4%"}, "mean coordination number": {"bar": "missed, with an error in a change of 13% (15% among films), against a bar of 10% and 69% for predicting no change", "least_change_taken_as_resolved": "17%"}}}, "atoms_in_the_cell": {"Al": 6, "Ca": 8, "N": 30, "O": 26, "Si": 27}, "density_g_per_cm3": 2.928, "youngs_modulus_gpa": 158.552, "mean_coordination": 4.439, "mean_bond_length_angstrom": 1.928, "formation_energy_ev_per_atom": -2.063, "static_dielectric_constant": 8.145, "refractive_index": 1.833, "tauc_gap_ev": 5.096, "bulk_modulus_gpa": 117.177, "shear_modulus_gpa": 62.202, "electronic_dielectric_constant": 3.281, "hse06_gap_between_levels_at_gamma_ev": 4.313, "failures": [], "structure_from_the_learned_potential": {"cubic_cell_side_angstrom": 10.569, "positions_angstrom": {"Al": [[4.468, 7.127, 9.703], [3.116, 4.682, 6.279], [2.402, 7.688, 5.411], [10.443, 9.338, 9.59], [1.488, 0.127, 0.844], [5.763, 3.821, 7.683]], "Ca": [[3.755, 9.479, 7.579], [6.871, 0.403, 3.134], [0.221, 5.143, 5.85], [8.51, 3.54, 2.732], [8.258, 7.888, 0.938], [3.233, 1.017, 3.951], [1.717, 6.441, 0.304], [7.358, 1.958, 9.652]], "N": [[1.164, 10.553, 9.652], [0.819, 1.399, 4.382], [1.291, 0.821, 7.084], [3.628, 5.231, 10.018], [1.82, 8.881, 1.458], [5.306, 7.56, 8.013], [3.252, 0.499, 1.194], [4.227, 8.057, 5.541], [7.539, 8.931, 6.762], [6.362, 4.415, 3.872], [5.662, 4.481, 1.575], [4.966, 5.155, 6.325], [6.559, 8.901, 4.163], [4.508, 8.694, 0.268], [2.105, 5.631, 7.725], [3.458, 1.005, 8.895], [7.906, 6.791, 8.553], [10.025, 4.964, 8.112], [1.425, 3.027, 8.907], [0.142, 7.422, 9.268], [7.299, 3.743, 6.441], [7.749, 6.37, 2.542], [6.306, 4.319, 9.412], [1.477, 8.415, 6.901], [2.476, 5.911, 4.992], [3.798, 3.478, 7.713], [8.547, 1.864, 4.527], [9.822, 10.14, 5.622], [6.769, 6.613, 5.705], [4.82, 6.673, 3.208]], "O": [[10.061, 2.804, 6.628], [5.138, 1.987, 3.139], [9.428, 9.802, 0.388], [4.355, 2.782, 0.139], [4.111, 9.339, 3.045], [9.028, 7.545, 4.713], [8.724, 5.636, 10.459], [5.628, 0.581, 10.45], [10.28, 7.346, 2.401], [8.077, 1.126, 7.113], [9.799, 9.741, 7.971], [3.997, 0.952, 6.228], [2.781, 7.732, 9.184], [6.91, 9.206, 9.388], [6.87, 9.498, 1.434], [9.762, 5.111, 3.859], [5.791, 2.012, 7.955], [3.621, 4.186, 3.277], [9.334, 10.426, 2.968], [9.381, 2.449, 9.278], [1.879, 3.394, 5.855], [0.296, 1.214, 1.453], [6.124, 6.668, 10.562], [2.177, 6.476, 2.465], [1.502, 8.493, 4.154], [8.198, 1.586, 1.349]], "Si": [[10.328, 3.381, 8.458], [7.528, 8.047, 5.22], [0.506, 9.867, 6.778], [1.249, 7.895, 2.709], [2.706, 4.317, 8.733], [4.117, 1.212, 10.489], [3.294, 5.791, 3.521], [4.975, 4.285, 0.016], [0.959, 2.075, 5.897], [9.845, 0.712, 4.305], [5.139, 3.562, 2.971], [5.97, 9.557, 0.145], [5.196, 6.88, 6.423], [7.181, 5.736, 9.749], [9.414, 0.53, 1.442], [6.221, 5.75, 2.683], [8.623, 10.199, 6.836], [9.469, 6.217, 8.991], [3.511, 9.361, 1.469], [8.353, 2.445, 6.101], [1.732, 1.246, 8.727], [6.932, 8.109, 8.147], [1.594, 7.224, 8.19], [6.504, 4.919, 5.484], [5.03, 8.261, 3.97], [9.159, 6.532, 3.418], [4.233, 1.817, 7.564]]}}, "structure_relaxed_by_dft": {"cubic_cell_side_angstrom": 10.56, "positions_angstrom": {"Al": [[4.466, 7.125, 9.712], [3.11, 4.677, 6.275], [2.405, 7.688, 5.407], [10.43, 9.325, 9.579], [1.472, 0.132, 0.847], [5.769, 3.814, 7.678]], "Ca": [[3.744, 9.473, 7.595], [6.854, 0.401, 3.14], [0.242, 5.121, 5.822], [8.495, 3.534, 2.726], [8.251, 7.881, 0.954], [3.217, 1.012, 3.945], [1.715, 6.433, 0.312], [7.363, 1.918, 9.622]], "N": [[1.157, 10.545, 9.642], [0.819, 1.382, 4.37], [1.278, 0.823, 7.076], [3.638, 5.245, 10.013], [1.815, 8.874, 1.447], [5.296, 7.549, 8.017], [3.24, 0.505, 1.199], [4.231, 8.056, 5.54], [7.525, 8.922, 6.756], [6.359, 4.407, 3.881], [5.669, 4.462, 1.583], [4.957, 5.145, 6.312], [6.57, 8.875, 4.152], [4.507, 8.704, 0.261], [2.114, 5.629, 7.72], [3.452, 1.006, 8.891], [7.897, 6.803, 8.572], [10.009, 4.979, 8.071], [1.424, 3.034, 8.89], [0.145, 7.415, 9.261], [7.3, 3.74, 6.447], [7.748, 6.361, 2.545], [6.295, 4.314, 9.412], [1.483, 8.406, 6.899], [2.468, 5.91, 4.993], [3.808, 3.483, 7.719], [8.536, 1.857, 4.516], [9.804, 10.124, 5.611], [6.765, 6.608, 5.717], [4.813, 6.666, 3.205]], "O": [[10.063, 2.819, 6.597], [5.131, 1.974, 3.155], [9.411, 9.791, 0.38], [4.316, 2.799, 0.147], [4.116, 9.335, 3.038], [9.036, 7.502, 4.735], [8.727, 5.609, 10.446], [5.618, 0.602, 10.459], [10.27, 7.344, 2.407], [8.087, 1.128, 7.112], [9.791, 9.721, 7.962], [3.984, 0.948, 6.226], [2.777, 7.721, 9.193], [6.898, 9.229, 9.369], [6.883, 9.499, 1.426], [9.771, 5.088, 3.84], [5.792, 2.006, 7.94], [3.619, 4.177, 3.278], [9.314, 10.412, 2.955], [9.366, 2.457, 9.226], [1.903, 3.38, 5.835], [0.277, 1.225, 1.439], [6.124, 6.664, 0.014], [2.177, 6.476, 2.466], [1.516, 8.504, 4.152], [8.169, 1.588, 1.337]], "Si": [[10.325, 3.402, 8.436], [7.534, 8.031, 5.221], [0.507, 9.856, 6.76], [1.249, 7.901, 2.706], [2.711, 4.32, 8.737], [4.1, 1.224, 10.487], [3.292, 5.782, 3.524], [4.972, 4.288, 0.028], [0.967, 2.068, 5.881], [9.832, 0.705, 4.294], [5.141, 3.551, 2.979], [5.966, 9.566, 0.146], [5.187, 6.871, 6.426], [7.175, 5.73, 9.751], [9.387, 0.529, 1.431], [6.219, 5.74, 2.687], [8.613, 10.185, 6.83], [9.462, 6.217, 8.982], [3.505, 9.362, 1.463], [8.351, 2.443, 6.09], [1.717, 1.246, 8.719], [6.919, 8.113, 8.142], [1.592, 7.217, 8.189], [6.505, 4.914, 5.493], [5.034, 8.251, 3.966], [9.159, 6.516, 3.417], [4.229, 1.817, 7.564]]}}, "run_times": ["melt and quench on the learned potential PET-MAD-S 1.6 (with VASP's single points, to correct its pressure), 6 runs (97 to 102 atoms): 6,584 to 7,686 s each on 4 vCPUs (AMD EPYC).", "r²SCAN+rVV10 relaxation in VASP, 6 runs (97 to 102 atoms): 367 to 1,464 s each on 16 vCPUs (AMD EPYC, Intel Xeon).", "r²SCAN response to a field in VASP, 4 runs (97 to 102 atoms): 1,171 to 1,462 s each on 16 vCPUs (AMD EPYC, Intel Xeon).", "r²SCAN+rVV10 force constants in VASP, 4 runs (97 to 102 atoms): 401 to 656 s each on 16 vCPUs (AMD EPYC, Intel Xeon).", "r²SCAN+rVV10 elastic constants in VASP, 6 runs (97 to 102 atoms): 531 to 1,176 s each on 16 vCPUs (AMD EPYC, Intel Xeon).", "HSE06 levels in VASP, 4 runs (97 to 102 atoms): 95 to 195 s each on 16 vCPUs (AMD EPYC).", "r²SCAN optical spectrum in VASP, 4 runs (97 to 102 atoms): 493 to 676 s each on 16 vCPUs (AMD EPYC, Intel Xeon)."]}